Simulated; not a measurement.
{"formula": "SrGaIrO5", "space_group": "C2/c", "property": "electronic permittivity and Born charges", "method": {"name": "HSE06 perturbation theory, with the ions held, on the structure from r²SCAN, in its magnetic order", "program": "dft", "known_error": "In our tests of HSE06 on 15 magnetic insulators, beside four in which it gave no value or didn't finish, the electronic permittivity was typically 6% from the measured one, and no crystal's mean error was much over 10%, except in two compounds of Eu, whose values were 20 and 51% too high, but no tested crystal had a moment on a 4d or 5d metal."}, "notes": ["The indices and the reflectance, at normal incidence, hold well below the gap and above the vibrations, and the polarisability is by Clausius and Mossotti's relation. A single permittivity is a mean over directions, and the single index and the reflectance follow from the mean electronic permittivity. The principal indices are listed lowest first, and the birefringence is their spread.", "Tensors have x along a and y in the plane of a and b, and a Born tensor is that of the atom at its site's listed position, with a row for each direction of the field. An element's sites are numbered in the structure's order.", "The structure's stability wasn't tested in HSE06.", "The values leave out spin–orbit coupling.", "The remaining notes are on the crystal's structure and ground state.", "The magnetic orders were compared without spin–orbit coupling, which is strong on Ir, and can change which is lowest.", "r²SCAN can choose the wrong magnetic order, or give one to a crystal that really has none."], "caution": "Some of these results are doubtful; see the notes after them.", "values": {"electronic_permittivity": 6.55, "refractive_index": 2.56, "principal_refractive_indices": [2.222, 2.291, 3.075], "birefringence": 0.854, "reflectance_below_the_gap": 0.192, "electronic_polarisability_Å3_per_formula_unit": 16.1, "electronic_permittivity_tensor": [[5.91, 0, -1.54], [0, 4.94, 0], [-1.54, 0, 8.79]], "born_charges_e": [{"site": "Sr", "mean": 2.58, "tensor": [[2.77, 0, 0.31], [0, 2.66, 0], [0.37, 0, 2.3]]}, {"site": "Ga", "mean": 3.52, "tensor": [[3.32, 0, 1.23], [0, 3.95, 0], [0.03, 0, 3.3]]}, {"site": "Ir", "mean": 6.76, "tensor": [[6.57, -0.36, -1.87], [0.95, 4.74, 0.34], [-0.06, 2.34, 8.98]]}, {"site": "O1", "mean": -3.12, "tensor": [[-1.68, 0, 2.6], [0, -1.08, 0], [1.84, 0, -6.61]]}, {"site": "O2", "mean": -2.17, "tensor": [[-1.71, 0.06, -0.12], [0, -3.04, -0.72], [-0.11, -0.86, -1.75]]}, {"site": "O3", "mean": -2.7, "tensor": [[-3.77, -0.91, -1.02], [-1.08, -2.1, -0.46], [-0.98, -0.71, -2.24]]}]}, "structure": {"cell": {"a": 6.779, "b": 9.277, "c": 7.281, "beta": 114.58}, "sites": [["Sr", "4e", 0, 0.3346, 0.25], ["Ga", "4e", 0, 0.6942, 0.25], ["Ir", "4a", 0, 0, 0], ["O", "4e", 0, 0.0705, 0.25], ["O", "8f", 0.0989, 0.2014, 0.5936], ["O", "8f", 0.2012, 0.4377, 0.9216]], "relaxed_in": "r²SCAN", "starting_structure": "a calculated one from the Alexandria database"}, "ground_state": {"method": "r²SCAN", "program": "dft", "energy_above_hull_meV_per_atom": 27, "magnetic_order": "antiferromagnetic"}, "notes_on_the_results": {"notes": ["Those differ slightly, which adds to the error of any difference between the runs, and can by itself fail a check.", "The field's first k-mesh was too coarse, so HSE06's response is from a finer one.", "Where the gap without exact exchange is narrow or closed, as it is here, HSE06's electronic permittivity can be far off.", "The remaining notes are on the crystal's structure and ground state.", "Against the structure on which the magnetic orders were first compared, the lowest one's relaxation shifts atoms by up to 0.10 Å.", "The ground state's band edges weren't searched for again with spin–orbit coupling, so its gap with that may be too wide.", "Without a U, the gap in r²SCAN of a compound with moments on an open d shell can be several times too narrow.", "By the formula's charges, its Ir has four 5d electrons, and in an octahedron spin–orbit coupling usually leaves such an ion with no moment (J = 0). So the real crystal may well have no moments on Ir, and no order of them. In our tests K₂OsBr₆ and Ba₂YIrO₆ kept their moments even with the coupling, though both are really non-magnetic (Warzanowski et al., doi:10.1103/PhysRevB.108.125120, 2023; and Hammerath et al., arXiv:1707.06027, 2017)."]}, "run_times": {"this_property": ["HSE06 single point (32 atoms, 24 k-points, spin-polarised): 2.8 min on 16 vCPUs (Intel Xeon).", "HSE06 DFPT permittivity and Born charges with their ground state (32 atoms, 24 k-points, spin-polarised): 52 min on 32 vCPUs (AMD EPYC).", "PBEsol+U single point, 6 runs (32 atoms, 24 k-points, spin-polarised): 23 to 35 s each on 4 vCPUs (AMD EPYC), summing to 3.1 min.", "PBEsol+U single point (32 atoms, 96 k-points, spin-polarised): 35 s on 16 vCPUs (Intel Xeon).", "PBEsol+U search for the lowest filling of the orbitals (32 atoms, 8 k-points, spin-polarised, light settings): 77 s on 4 vCPUs (AMD EPYC).", "PBEsol+U single point with band energies, 4 runs (32 atoms, 96 k-points, spin-polarised): from 32 s (bands at 124 k-points) to 72 s (bands at 65 k-points) on 16 vCPUs, summing to 3.5 min.", "HSE06 DFPT permittivity and Born charges with their ground state (32 atoms, 90 k-points, further k-points of its own for the field's response, spin-polarised): 47 min on 32 vCPUs (AMD EPYC).", "Together these used 55 vCPU-hours."]}}